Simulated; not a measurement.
{"formula": "Ni2GeO4", "space_group": "Fd-3m", "property": "lattice thermal conductivity", "of": {"temperature_K": 600}, "method": {"name": "the phonons' Boltzmann equation with three-phonon, four-phonon and isotope scattering but none by spins, and wave-like tunnelling between branches, on forces from r²SCAN+U", "program": "The DFT code, phono3py 4.13 and FourPhonon 1.3, with our own scripts for the force constants", "known_error": "In our test of r²SCAN near 300 K on 44 crystals that are bonded in three dimensions, it lay typically 13% above single crystals' measured values and 50% above polycrystals', and one in ten was off by a factor of 2. None of those was a metal or a magnet, or held hydrogen."}, "notes": ["The crystal is taken as perfectly ordered, and any mixing of its elements on one kind of site, as in a solid solution, would usually lower the conductivity, and greatly if their masses differ widely.", "The conductivity is a mean over directions, for the perfect lattice as it is at 0 K, whether or not that survives to this temperature.", "The force constants were fitted to the forces in 22 randomly displaced supercells, with Born charges found by perturbation theory with PBEsol+U, on the crystal as relaxed in that.", "The strongest bonds set the cubic forces' share, which says little of a loosely held atom.", "The carriers' medians are weighted by the heat that each mode carries, and that of the free path needn't be the product of the other two. These medians follow whichever modes still carry the heat, so more scattering can raise them.", "Branches are counted from the lowest at each wavevector.", "The phonons' mesh has 729 wavevectors, and a listed mode's share of the heat is that of all its equivalent wavevectors together. The modes nearest Γ also stand for the longer waves that the mesh misses, so their shares, and those of the lowest frequencies, depend on the mesh.", "Tunnelling between branches is in the conductivity, and is left out of the shares of the heat and of the medians. Tunnelling isn't calculated again for any figure in grains, with one isotope or without four-phonon scattering.", "The grains' walls are taken to scatter every phonon.", "The heat capacity and the diffusivity too are the vibrations' alone.", "Wavevectors q are in the reciprocal axes of the conventional cell.", "The remaining notes are on the crystal's structure and ground state.", "In our tests on oxides of divalent Mn or Ni, the gap in r²SCAN with a U was mostly too narrow, by up to 1.8 eV.", "r²SCAN+U can choose the wrong magnetic order, or give one to a crystal that really has none."], "caution": "The crystal's structure or ground state is in some doubt; see the notes after the results.", "structure": {"origin_choice": 2, "cell": {"a": 8.239}, "sites": [["Ni", "16c", 0, 0, 0], ["Ge", "8b", 0.375, 0.375, 0.375], ["O", "32e", 0.2503, 0.2503, 0.2503]], "relaxed_in": "r²SCAN+U (U = 2.4 eV on Ni)", "starting_structure": "a calculated one from the Materials Project"}, "values": {"conductivity_W_per_m_K": 16, "isotopically_pure_conductivity_W_per_m_K": 17, "conductivity_in_100_nm_grains_W_per_m_K": 9.3, "lattice_thermal_diffusivity_mm2_per_s": 4.3, "isochoric_heat_capacity_MJ_per_m3_K": 3.81, "heat_carriers": {"median_free_path_nm": 67, "median_speed_km_per_s": 3.8, "median_lifetime_ps": 15, "percent_of_heat_capacity_that_carries_half_the_heat": 0.66}, "frequency_below_which_heat_is_carried_cm-1": {"50%": 80, "90%": 186}, "percent_of_heat_by_frequency_cm-1": {"0 to 50": 16, "50 to 75": 29, "75 to 100": 13, "100 to 125": 14, "125 to 150": 10, "150 to 175": 5, "175 to 200": 4, "200 to 225": 2, "225 to 250": 2, "over 250": 5}, "percent_of_heat_by_branch": {"1": 24, "2": 30, "3": 30, "4": 2, "5": 1, "6": 2, "7 to 42": 12}, "modes_that_carry_the_most_heat": [{"branch": 3, "at": "q = (1/9, 1/9, 1/9)", "equivalent_wavevectors": 8, "frequency_cm-1": 58, "speed_km_per_s": 7.3, "lifetime_ps": 57, "percent_of_heat": 11.5}, {"branch": 1, "at": "q = (2/9, 0, 0)", "equivalent_wavevectors": 6, "frequency_cm-1": 36, "speed_km_per_s": 3.9, "lifetime_ps": 92, "percent_of_heat": 3.8}, {"branch": 2, "at": "q = (2/9, 0, 0)", "equivalent_wavevectors": 6, "frequency_cm-1": 36, "speed_km_per_s": 3.9, "lifetime_ps": 92, "percent_of_heat": 3.8}, {"branch": 2, "at": "q = (2/9, 2/9, 0)", "equivalent_wavevectors": 12, "frequency_cm-1": 51, "speed_km_per_s": 4.0, "lifetime_ps": 54, "percent_of_heat": 3.7}, {"branch": 1, "at": "q = (1/3, 1/9, 1/9)", "equivalent_wavevectors": 24, "frequency_cm-1": 58, "speed_km_per_s": 3.7, "lifetime_ps": 34, "percent_of_heat": 3.7}, {"branch": 1, "at": "q = (1/9, 1/9, 1/9)", "equivalent_wavevectors": 8, "frequency_cm-1": 30, "speed_km_per_s": 3.8, "lifetime_ps": 69, "percent_of_heat": 3.7}, {"branch": 2, "at": "q = (1/9, 1/9, 1/9)", "equivalent_wavevectors": 8, "frequency_cm-1": 30, "speed_km_per_s": 3.8, "lifetime_ps": 69, "percent_of_heat": 3.7}, {"branch": 3, "at": "q = (2/9, 0, 0)", "equivalent_wavevectors": 6, "frequency_cm-1": 65, "speed_km_per_s": 7.1, "lifetime_ps": 27, "percent_of_heat": 3.7}], "heat_capacity_weighted_anharmonic_linewidth_percent_of_frequency": 2.2, "cubic_forces_at_classical_thermal_displacements_percent_of_harmonic": 22, "four_phonon_percent_of_heat_carrying_phonons_scattering": 7, "tunnelling_percent_of_conductivity": 4}, "ground_state": {"method": "r²SCAN+U", "program": "dft", "energy_above_hull_meV_per_atom": 0, "magnetic_order": "antiferromagnetic"}, "notes_on_the_results": {"notes": ["The forces are those of its antiferromagnetic order at 0 K. Its spins then have less symmetry than the crystal, so the fit averages the force constants over their domains, and misses the harmonic forces by 1.0%. Heat that the spins carry is left out, and so is their scattering of phonons. In our test at 300 K, MnF₂, MnO and MnTe, and NiO and Fe₂O₃ with a U, came out at 0.7 to 1.4 times their measured conductivities, but Cr₂O₃ at 3.4 times.", "The conductivity would be 7% higher without four-phonon scattering, and unchanged in the relaxation-time approximation.", "Our own correction for the longest sound waves, which phono3py's mesh samples poorly, gives 14% of the conductivity.", "A separate calculation of its harmonic spectrum, by frozen waves, found no imaginary mode at its own wavevectors.", "The remaining notes are on the crystal's structure and ground state.", "Learned potentials relaxed some other structures of this formula and put them higher, and DFT didn't calculate them, so one may still be lower."]}, "run_times": {"this_property": ["Drawing of randomly displaced supercells: 1 s on 4 vCPUs (AMD EPYC).", "r²SCAN+U single point, 26 runs (spin-polarised): from 61 s (84 atoms, 4 k-points) to 37 min (140 atoms, 2×2×2 k-mesh) on 16 vCPUs, summing to 2.8 h.", "PBEsol+U single point, 2 runs (28 atoms, spin-polarised): 54 s (36 k-points) and 3.0 min (150 k-points) on 4 vCPUs (AMD EPYC).", "PBEsol+U relaxation (28 atoms, 36 k-points, spin-polarised, 4 steps): 49 s on 16 vCPUs (AMD EPYC).", "PBEsol+U single point with band energies, 2 runs (28 atoms, 150 k-points, spin-polarised): 53 s (bands at 6 k-points) and 1.9 min (bands at 64 k-points) on 16 vCPUs.", "PBEsol+U DFPT permittivity and Born charges with their ground state (28 atoms, 64 k-points, 240-point k-mesh for the field's response in a reduced basis, spin-polarised): 14 min on 32 vCPUs (Intel Xeon).", "phono3py and FourPhonon, phonon Boltzmann transport with three-phonon scattering and randomly sampled four-phonon processes, after a fit of force constants to given forces (14 atoms, 729 three-phonon q-points): 82 s on 16 vCPUs (AMD EPYC).", "Together these used 54 vCPU-hours."]}}